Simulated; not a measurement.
{"formula": "BaLa2Ga6", "space_group": "P6/mmm", "property": "electric field gradients and quadrupole couplings", "method": {"name": "r²SCAN", "program": "dft", "known_error": "In our tests on 74 crystals, 83 quadrupole couplings of various elements lay typically 10% from the measured ones, and within 25% four times in five, though small ones can be far off."}, "notes": ["The gradients are for atoms at rest. Vzz is the tensor's principal value of largest size. A coupling is the size of eQVzz/h, for the isotope's tabulated quadrupole moment Q (Stone, IAEA, INDC(NDS)-0833, 2021)."], "caution": "Some of these results are doubtful; see the notes after them.", "structure": {"cell": {"a": 7.528, "c": 4.655}, "sites": [["Ba", "1a", 0, 0, 0], ["La", "2c", "1/3", "2/3", 0], ["Ga", "6k", 0.3378, 0, 0.5]], "relaxed_in": "r²SCAN", "starting_structure": "a calculated one from the Alexandria database"}, "values": {"sites": {"Ba": {"Vzz_1e21_V_per_m2": 0.52, "asymmetry": 0.0, "isotope": "137Ba", "quadrupole_coupling_size_MHz": 2.98, "highest_NQR_line_MHz": 1.49}, "La": {"Vzz_1e21_V_per_m2": 2.29, "asymmetry": 0.0, "isotope": "139La", "quadrupole_coupling_size_MHz": 11.4, "highest_NQR_line_MHz": 2.45}, "Ga": {"Vzz_1e21_V_per_m2": -1.16, "asymmetry": 0.91, "Vzz_axis": "at right angles to c (towards a neighbouring Ga)", "isotope": "69Ga", "quadrupole_coupling_size_MHz": 4.79, "highest_NQR_line_MHz": 2.7}}}, "ground_state": {"method": "r²SCAN", "program": "dft", "energy_above_hull_meV_per_atom": 39, "magnetic_order": "none"}, "notes_on_the_results": {"notes": ["By Löwdin's projections, Ga's p orbital along the axis of Vzz holds 0.75 electrons, and the two across it 0.79 each on average. These counts move charge from anions to cations, so they compare only between sites with like neighbours, and to about 0.03 electron. In our tests an imbalance of under 0.2 electron followed the gradient poorly.", "At Ba and La, a coarser mesh of k-points may change the gradient by up to a quarter, or by 0.04 × 10²¹ V/m² where it is small.", "Where the asymmetry is near 1, Vzz's sign and axis say little."]}, "run_times": {"this_property": ["r²SCAN single point with electric field gradients (9 atoms, 2,178 k-points): 17 s on 16 vCPUs (AMD EPYC).", "r²SCAN single point with electric field gradients (9 atoms, 1,134 k-points): 36 s on 4 vCPUs (AMD EPYC).", "r²SCAN single point (9 atoms, 539 k-points): 32 s on 4 vCPUs (Intel Xeon).", "Together these used 9.1 vCPU-minutes."]}}